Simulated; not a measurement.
{"property": "capture of carriers at a defect's level", "host": "α-quartz SiO₂", "formula": "SiO2", "space_group": "P3_221", "defect": "C on a site of Si next to Ge on a site of Si", "symbol": "C_Si–Ge_Si", "level": "(+1/0)", "series": ["Capture at the levels of C_Si–Ge_Si in α-quartz SiO₂", "Capture at the (+1/0) level of C_Si in α-quartz SiO₂, alone and with a neighbouring defect", "Capture at the (+1/0) level of Ge_Si in α-quartz SiO₂, alone and with a neighbouring defect"], "method": "Every value is calculated by DFT, and not measured, in our plane-wave PAW DFT code. Each is under its method's name: the screened hybrid HSE06; DD-r²SCAN, which is r²SCAN with a share of 1/ε∞ = 0.417 of unscreened exact exchange; the middle-range hybrid HISS; or plain r²SCAN, whose gap is too narrow. The cell has 144 sites, on r²SCAN's lattice, with one mean-value k-point and smooth cutoffs centred on 510 eV (HSE06 and HISS) and 540 eV (DD-r²SCAN and r²SCAN). Each charge's start came from a search of many sites, shapes and spins in r²SCAN and HSE06, on an earlier build. HSE06 relaxed those starts. To find two states that a downhill path joins, one charge's structure is then given the other charge and relaxed. Each method relaxed both states at those spins, and followed each along the line through the minima, with closed shells kept unpolarised. Lower electronic states were searched for at both minima's structures, and not at the other points. The points take a looser SCF tolerance than the default, which moved a test's energy by under 0.2 meV. Where the carrier leaves its orbital on the defect, the difference of the two curves is extended as a straight line. Levels have Kumagai and Oba's correction (Phys. Rev. B 89, 195205), and count from that method's own band edges. The ions beyond the cell are added, as a second vibration that a point charge displaces, to the relaxation energies, Huang–Rhys factors, light, barriers and cross-sections. Cross-sections follow Alkauskas, Yan and Van de Walle (Phys. Rev. B 90, 075202), on each method's anharmonic curves. All take HSE06's electron–phonon coupling with the bands within 26 meV of the edge, uncorrected for the cell's charge, and a point charge's Sommerfeld factor at HSE06's harmonic mean mass. That analysis is by our own code. There is no spin–orbit coupling, dispersion term, vibrational entropy or narrowing of the gap by vibrations.", "lab_check": {"result": "This kind missed most of the marks that were set before it was compared with measurements. Only its levels passed. The figures are HSE06's, mostly for Si, Ge and GaN, and no gate oxide or silicon nitride was checked.", "levels": "Passed in HSE06 and DD-r²SCAN, and missed in the other two. 55 of 57 were found, and missed by 0.13 eV on average (10% of the gap), and by up to 0.67. DD-r²SCAN's missed by 0.13, HISS's by 0.18 and r²SCAN's by 0.28. Differences within a host missed by 0.14 eV, which is 90% of their mean size, though those over 0.2 eV had the right sign in 93% of pairs. The only three in oxides (Ga₂O₃ and ZnO) were all about 0.4 eV too shallow (34 to 71% of their depth). HSE06's gaps of GaN and AlN are 8% too narrow, and the other hybrids' 5 to 16% too wide. Oxides' gaps may be further off.", "relaxation_energies": "Missed. 20 were too large by 0.17 eV on average (53% of the measured mean), as an offset and not a factor, and the other hybrids' were larger still. In GaN about 0.07 eV of that comes from how the measured ones are defined. Changes within a host were good to 28%, and those over 0.1 eV had the right sign in 96% of pairs. Ten phonon energies were 37% too low, largely as they leave out the ions beyond the cell.", "light": "Missed. All 16 energies were too low, by 0.45 eV on average (17%; DD-r²SCAN's missed by 12% and HISS's by 11%) and by up to 1.3 in ZnO, though changes over 0.2 eV within a host all had the right sign. Ten widths in GaN were within 11% on average, but their order was unreliable.", "cross_sections": "Missed badly. 30 of 44 got a value. The 16 that release under three times their relaxation energy were off by a median factor of 10, and by up to 10⁵. The other 14 were off by a median factor of about 6,000, and by up to 10¹⁰ or more, nearly all too low, as were all 7 at attractive centres.", "barriers": "Missed. The cross-sections' own had a value for only 11, which missed by 0.02 eV on average, or as much as their size. Of the 16 classical barriers on the curves, 8 were under 0.1 eV, and the rest were 0.12 to 2.3 eV. So a high barrier or a small cross-section here doesn't show that the real capture is slow."}, "known_error": "A random sample, of 69 levels of 25 defects, was repeated in HSE06 in a cell about twice as large, at one k-point. In gaps over 2 eV the levels moved by 0.3% of the gap on average, the relaxation energies by 1.5% of their mean and the barriers by 5% of theirs. In narrower gaps those were 1.3%, 7% and 27%, the last mostly in a few cases. Cross-sections typically moved under twofold, but at worst by over 10⁵ (in Ge). By the later, fuller set of those repeats, about one in nine distances between the minima, and one in seven Huang–Rhys factors, moved by 10% or more. Searching 26 crossings in all coordinates changed their barriers by about 20% of their mean, and lowered 5 by over 0.1 eV. In a small cell, VASP's HSE06 repeated 172 sums of the two relaxation energies to 0.3% of their mean in the wider gaps, and to 0.5% in the narrower. In one more it ended in another electronic state, and was 55% higher. A barrier that rests on an extended curve is rough. Searching 61 defects again, with three times the random moves, found a lower state at 7 of their 183 stable charges (4%).", "definitions": "Q is the mass-weighted distance along the straight line from the higher charge's minimum (x = 0) to the lower's (x = 1). A charge's relaxation energy is its energy at the other's structure above its own minimum. Its phonon energy is from the cell's curvature along Q about that minimum, and its Huang–Rhys factor counts the phonons in its relaxation. A barrier on the curves is the least classical energy at which the two states meet, with the carrier at its band's edge. Tunnelling or a crossing off the line can make a real activation energy far lower, and a repulsive centre's field adds to it. Marcus's is (released − λ)²/4λ, for the mean relaxation energy λ, where the two are within twofold. A capture is inverted if it releases more than the final charge's relaxation energy. Light's energies are vertical ones, between the level and that band's edge. They're given where they lie in the gap and both charges keep the carrier on the defect, and don't show that it glows. A width is at half height, for a Gaussian. It takes one vibration along the line for all those in the cell, and so is narrower than they would give wherever soft and stiff ones both take part. A cross-section is for direct capture by many phonons alone, into one final structure, and is the coefficient over √(3kT/m), with the density-of-states mass. It leaves out capture through excited or hydrogen-like states, other vibrations, Auger capture and light, so a real one can be far larger. The carrier is taken to be in its band, though many oxides trap holes by themselves. A host's atom between the sites, with an empty site beside it, has sometimes just swung aside by about 1 Å, with its bonds whole. A small v is a vacancy.", "notes_with_values_in_HSE06_unless_they_name_another_method": ["Some of these results are doubtful; see the notes after them."], "band_gap_eV": {"HSE06": 7.82, "DD-r²SCAN": 10.58, "HISS": 8.97, "r²SCAN": 6.61}, "level_above_valence_band_eV": {"HSE06": 0.79, "DD-r²SCAN": 2.62, "HISS": 1.42, "r²SCAN": 0.04}, "distance_between_the_minima_u½Å": {"HSE06": 6.09, "DD-r²SCAN": 6.38, "HISS": 6.21, "r²SCAN": 5.94}, "longest_move_of_an_atom_Å": {"HSE06": 0.75, "DD-r²SCAN": 0.76, "HISS": 0.75, "r²SCAN": 0.74}, "part_of_each_relaxation_energy_from_ions_beyond_the_cell_eV": 0.33, "states": [{"charge": 1, "net_spin_μB": 1, "structure_in_HSE06": "One Ge lies on a 4-fold site of Si, with 4 O at 1.70 to 1.83 Å. One C lies 0.68 Å from a 4-fold site of Si, with 3 O at 1.27 to 1.28 Å. Those two atoms are 2.88 Å apart.", "relaxation_is_a_rough_one_from_an_extended_curve_in": "HSE06, HISS and r²SCAN", "relaxation_energy_eV": {"HSE06": 2.11, "DD-r²SCAN": 2.46, "HISS": 2.69, "r²SCAN": 1.59}, "phonon_energy_meV": {"HSE06": 27, "DD-r²SCAN": 28, "HISS": 28, "r²SCAN": 27}, "Huang_Rhys_factor": {"HSE06": 67.0, "DD-r²SCAN": 79.0, "HISS": 87.0, "r²SCAN": 49.0}}, {"charge": 0, "net_spin_μB": 0, "structure_in_HSE06": "One Ge lies on a 4-fold site of Si, with 4 O at 1.72 to 1.76 Å. One C lies on a 4-fold site of Si, with 4 O at 1.38 to 1.39 Å. Those two atoms are 2.90 Å apart.", "relaxation_energy_eV": {"HSE06": 2.95, "DD-r²SCAN": 3.12, "HISS": 3.13, "r²SCAN": 2.7}, "phonon_energy_meV": {"HSE06": 69, "DD-r²SCAN": 70, "HISS": 71, "r²SCAN": 66}, "Huang_Rhys_factor": {"HSE06": 41.0, "DD-r²SCAN": 43.0, "HISS": 42.0, "r²SCAN": 38.0}}], "electron_capture": {"reaction": "C_Si–Ge_Si(+1) + e⁻ → C_Si–Ge_Si(0)", "centre": "attractive", "energy_released_eV": {"HSE06": 7.03, "DD-r²SCAN": 7.96, "HISS": 7.56, "r²SCAN": 6.56}, "barrier_on_the_curves_eV": {"HSE06": "not found, as the level stops moving", "DD-r²SCAN": "not found, as the level stops moving", "HISS": "not found, as the level stops moving", "r²SCAN": "not found, as the level stops moving"}, "Marcus's_barrier_eV": {"HSE06": 2.01, "DD-r²SCAN": 2.4, "HISS": 1.85, "r²SCAN": 2.27}, "emitted_light_eV": {"HSE06": 4.09, "DD-r²SCAN": 4.84, "HISS": 4.43, "r²SCAN": 3.86}, "its_width_at_0_K_eV": {"HSE06": 0.55, "DD-r²SCAN": 0.54, "HISS": 0.54, "r²SCAN": 0.55}, "absorbed_light_that_frees_the_carrier_eV": {"DD-r²SCAN": 10.41}, "no_cross_section": "The curves give none."}, "hole_capture": {"reaction": "C_Si–Ge_Si(0) + h⁺ → C_Si–Ge_Si(+1)", "centre": "neutral", "energy_released_eV": {"HSE06": 0.79, "DD-r²SCAN": 2.62, "HISS": 1.42, "r²SCAN": 0.04}, "barrier_rests_on_an_extended_curve_in": "HSE06, DD-r²SCAN, HISS and r²SCAN", "barrier_on_the_curves_eV": {"DD-r²SCAN": 0.0}, "Marcus's_barrier_eV": {"HSE06": 0.3, "DD-r²SCAN": 0.0, "HISS": 0.19, "r²SCAN": 0.52}, "emitted_light_eV": {"DD-r²SCAN": 0.17}, "absorbed_light_that_frees_the_carrier_eV": {"HSE06": 3.73, "DD-r²SCAN": 5.74, "HISS": 4.55, "r²SCAN": 2.75}, "doubts_on_the_cross_section": "A value over 1.0e-14 cm² passes what s-wave scattering allows at 300 K, so it only shows that the capture is very fast.", "direct_multiphonon_cross_section_at_300_K_cm²": {"HSE06": 1.1e-22, "DD-r²SCAN": 1.5e-14, "HISS": 3.4e-20, "r²SCAN": "under 1e-24"}, "its_range_among_the_hybrids_in_decades": 8.1, "in_HSE06": {"coupling_eV_per_u½Å": 0.0092, "coupling_taken_at": "C_Si–Ge_Si(+1)", "Sommerfeld_factor_at_300_K": 1.0, "coefficient_at_300_K_cm³_per_s": 6.3e-16, "cross_section_cm²": {"150 K": "under 1e-24", "450 K": 2.7e-20}, "its_activation_energy_near_300_K_eV": 0.42}}, "agreement_between_methods": {"the_level_lies": {"in the gap's lower half": "HSE06, DD-r²SCAN, HISS and r²SCAN"}, "the_electron's_capture_is": {"inverted": "HSE06, DD-r²SCAN, HISS and r²SCAN"}, "the_hole's_capture_is": {"not inverted": "HSE06, HISS and r²SCAN", "inverted": "DD-r²SCAN"}, "range_of_λ_among_the_hybrids_as_percent_of_its_mean": 14}, "atoms_in_HSE06": {"orbital_that_takes_the_carrier": "By Löwdin's projections at x = 0.43 and one k-point, which can make like atoms differ, it has 85% on O7 (mostly p) and 6% on O8 (mostly p), and 1% on the half of the atoms that is furthest from the defect.", "bonds_and_near_distances_that_change_most_Å_from_+1_to_0": ["O7–C1 2.490 → 1.386", "O2–C1 1.277 → 1.391", "O1–C1 1.270 → 1.380", "O3–C1 1.277 → 1.382", "O2–Ge1 1.827 → 1.755", "O3–Si1 1.713 → 1.641"], "columns": "atom | place at x = 0, in Å from the defect's middle | move to x = 1, in Å | moments at x = 0 and 1, in μB | Bader charges likewise", "nearest_atoms": ["Ge1 | 0.91 -0.89 0.67 | -0.01 0.18 -0.11 | 0.00 0.00 | 2.64 2.64", "C1 | -0.91 0.89 -0.67 | 0.48 0.33 -0.47 | 0.00 0.00 | 2.50 2.31", "O1 | -1.40 0.10 -1.54 | 0.20 0.06 -0.04 | 0.00 0.00 | -1.43 -1.43", "O2 | 0.11 0.62 0.05 | 0.28 0.21 -0.13 | 0.01 0.00 | -1.27 -1.22", "O3 | -1.52 2.00 -0.48 | 0.24 0.21 -0.22 | 0.00 0.00 | -1.40 -1.42", "O4 | 0.99 -1.96 -0.65 | 0.00 0.04 -0.01 | 0.00 0.00 | -1.47 -1.49", "O5 | -0.11 -1.46 1.92 | 0.01 0.14 -0.09 | 0.00 0.00 | -1.47 -1.50", "O6 | 2.43 -0.42 1.31 | 0.03 -0.03 -0.01 | 0.00 0.00 | -1.47 -1.50", "O7 | 0.55 1.75 -2.50 | -0.19 -0.09 0.31 | 0.87 0.00 | -0.86 -1.42", "Si1 | -1.49 3.28 0.66 | 0.06 -0.02 -0.10 | 0.00 0.00 | 3.35 3.35", "O8 | -0.03 3.66 -4.11 | -0.08 -0.06 0.13 | 0.05 0.00 | -1.65 -1.68", "O9 | 2.52 3.13 -3.55 | -0.20 -0.32 0.02 | 0.01 0.00 | -1.67 -1.67"]}, "curves_in_HSE06": {"columns": "x | Q in u½Å | the cell's energy in eV above its own minimum, of C_Si–Ge_Si(+1) | of C_Si–Ge_Si(0). Brackets mark a point that the curve leaves out, as one charge's electrons are changing their state there or before it, and a dash one that wasn't obtained.", "points": ["-0.85 | -5.18 | 2.592 | 6.418", "-0.62 | -3.80 | 1.399 | 4.992", "-0.41 | -2.51 | 0.605 | 3.946", "-0.21 | -1.28 | 0.153 | 3.194", "0.00 | 0.00 | 0.000 | 2.613", "0.14 | 0.87 | 0.067 | 2.275", "0.29 | 1.74 | 0.252 | 1.940", "0.43 | 2.61 | 0.527 | 1.573", "0.57 | 3.48 | 0.844 | 1.154", "0.71 | 4.35 | 1.118 | 0.689", "0.86 | 5.22 | (1.145) | 0.238", "1.00 | 6.09 | (1.034) | 0.000", "1.12 | 6.82 | (1.359) | 0.327", "1.16 | 7.05 | (1.647) | 0.622", "1.22 | 7.43 | (2.459) | 1.452", "1.27 | 7.76 | (3.656) | 2.671"]}, "host_crystal": {"primitive_cell_Å": ["4.9192 0.0000 0.0000", "-2.4596 4.2602 0.0000", "0.0000 0.0000 5.4160"], "supercell_matrix": [[-2, 1, 0], [-2, -3, 0], [2, 1, 2]], "nearest_image_Å": 13, "means_over_directions_in_r²SCAN": {"optical_permittivity": 2.4, "static_permittivity": 4.5, "mean_longitudinal_optical_phonon_meV": 124}, "masses_of_one_band_and_valley_in_HSE06": {"electron": {"density_of_states": 0.49, "harmonic_mean": 0.49}, "hole": {"density_of_states": 4.2, "harmonic_mean": 3.0}}}, "notes_on_the_results": {"notes_with_values_in_HSE06_unless_they_name_another_method": ["In HSE06, DD-r²SCAN, HISS and r²SCAN the level stops moving along the line before it reaches the conduction band. An excited state, which an extended curve may follow, or other motions could still take it there, so this doesn't show that electrons are captured slowly.", "In HSE06, DD-r²SCAN, HISS and r²SCAN an atom moves by over 0.6 Å, so one straight vibration describes the change only roughly.", "In DD-r²SCAN the carrier changes its orbital on the defect between the minima. The curves keep to one orbital, so barriers beyond that change are less sure.", "In HISS the curves leave out one or more points at or between the minima, from where the energy or slope breaks from their trend, so barriers beyond that are less sure.", "A level that involves a strongly relaxed state can depend on the cell. "]}, "run_times": ["HSE06 relaxation and search for lower electronic states in our DFT code, 3 runs (144 atoms): 16 to 36 s each on one H100.", "HSE06 in our DFT code: both charges' relaxations, the points of both curves, and the searches for lower electronic states (144 atoms): 203 s on one H100.", "HSE06 relaxation of the perfect supercell, and band edges in the primitive cell, in our DFT code (144 atoms): 15 s on one H200.", "HSE06 electron–phonon couplings with the band edges in our DFT code (144 atoms): 94 s on one H100.", "DD-r²SCAN in our DFT code: both charges' relaxations, the points of both curves, and the searches for lower electronic states (144 atoms): 270 s on one H100.", "DD-r²SCAN relaxation of the perfect supercell, and band edges in the primitive cell, in our DFT code (144 atoms): 14 s on one H200.", "HISS in our DFT code: both charges' relaxations, the points of both curves, and the searches for lower electronic states (144 atoms): 255 s on one H100.", "HISS relaxation of the perfect supercell, and band edges in the primitive cell, in our DFT code (144 atoms): 24 s on one H200.", "r²SCAN in our DFT code: both charges' relaxations, the points of both curves, and the searches for lower electronic states (144 atoms): 676 s on 32 vCPUs (AMD EPYC 9755).", "r²SCAN relaxation of the perfect supercell, and band edges in the primitive cell, in our DFT code (144 atoms): 10 s on 32 vCPUs (AMD EPYC)."]}